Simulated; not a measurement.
{"material": "amorphous SiO₂/largely crystalline HfO₂ with an oxide layer of 75% Sc and 25% In", "family": "dipole layers between amorphous silica and largely crystalline hafnia", "design": {"dopant": "Sc", "codopant": "In", "share": 25}, "added_cations_1e14_per_cm2": {"In": 1.81, "Sc": 5.44}, "method": "Learned potentials made this structure. NEP89 quenched the two films, and PET-MAD relaxed them, and then, with every mass set to 25 u, melted the middle of the stack at 5000 K, held it at 3200 K for 4.5 ps, cooled it to 1400 K in 9 ps and then to 100 K, and relaxed it. r²SCAN at 500 eV (PAW, Γ point, dipole correction) then relaxed it for up to 12 steps, towards 0.12 eV/Å. Atoms tagged 0 stayed where the potentials put them, and those tagged 2 moved as one body. The undoped stacks' and crystalline oxides' values were calculated beforehand in the DFT code, with the same PAW files. A threshold shift is the vacuum step of a blank, which is the same stack with a layer of HfO₂, less this stack's.", "check_against_measurements": "This method missed its check: for six elements, differences between mean shifts were 0.32 V off, where 0.25 was allowed and predicting no change gives 0.44. That supports a large change's direction, and not its size. The other quantities are unchecked. No measured shift was compared for In. Measured with Sc alone, in other stacks: −0.05 V for a whole film of its oxide, with fixed charge taken out (Adachi et al., ECS Transactions 11(4), 157, 2007).", "limits": "There is no silicon channel, gate metal or fixed charge, and the layer was put at the interface by hand. The potentials have no explicit long-range electrostatics. PET-MAD's energies favour large dipoles more than r²SCAN's do, so it probably exaggerates differences between layers. The slab's free faces can set its gap. The melt's height is fixed by an assumed volume for each oxide, which the added thickness mostly repeats.", "note": "This is one small glass. Its step scatters from glass to glass by 0.6 to 1.2 V, depending on the layer, so only the mean of many is a prediction. A state's shares are as the DFT code divides it among the atoms, and another division would give other shares.", "zero_of_the_shifts": "The blank only adds HfO₂ to HfO₂, which should shift nothing, yet its vacuum step lies 0.26 ± 0.05 V from that of the stack with no layer, for an unknown cause. So the zero of these shifts is unsure by about that much, and those from the blank were mostly more negative than the measured ones. This layer's mean shift is negative from the blank and positive from the stack with no layer, so the calculation doesn't show which way it moves a threshold.", "threshold_shift_of_all_cells_V": {"mean": -0.006, "standard_error": 0.071, "cells": 124, "mean_from_the_stack_with_no_layer": 0.261}, "r2SCAN": {"vacuum_step_hafnia_less_silica_eV": -1.454, "slab_gap_eV": 3.754, "highest_filled_state_shares": {"O": 0.94, "Si": 0.0, "Hf": 0.05, "Sc": 0.01, "In": 0.0}, "lowest_empty_state_shares": {"O": 0.51, "Si": 0.03, "Hf": 0.16, "Sc": 0.04, "In": 0.26}, "threshold_shift_V": -0.164, "largest_force_left_eV_per_angstrom": 0.118, "dopants": {"In": {"effective_coordination_number": 4.92, "oxygen_bond_angstrom": 2.139, "share_of_its_oxygens_on_Si": 0.5, "share_of_its_oxygens_on_Hf": 0.8}, "Sc": {"effective_coordination_number": 4.83, "oxygen_bond_angstrom": 2.066, "share_of_its_oxygens_on_Si": 0.35, "share_of_its_oxygens_on_Hf": 0.65}}, "Si_O_Si_bridges": 41, "oxygens_on_one_Si": 14, "O_O_bonds": 0}, "structure_from_the_learned_potentials": {"cell_angstrom": [10.5, 10.5, 29.0], "elements": "O O O O Si O Si O O O O O Si O O Si Si Si O Si Si O O O Si O Si O O Si O O O Si O O O O O Si Si O O Si O O O O O Si Si O O O O O O Si Si O Si O O O Si Si O O Si O O Si O O Hf Hf O O O O O O O O O Hf Hf O Hf O Hf Hf Hf Hf O O Hf O Hf O O O O O O O O Hf Hf O Hf Hf Hf O O O Hf O O O O O O Hf O Hf O O O O O O Hf Hf O O O Hf O O O O Hf Hf O Sc O Sc O O Sc O In Sc O O Sc O O In Sc O O O", "tags": "10110000110111101011100100001110110111110001000101110100000011100101001011211212112221121211122221221211121222221122222121121111121221211112221211111111111111111111", "positions_angstrom": [[3.837, 7.897, 10.836], [8.443, 6.073, 7.973], [7.484, 5.282, 10.129], [5.173, 9.934, 12.001], [9.724, 2.888, 8.454], [2.887, 0.908, 8.158], [4.263, 3.494, 7.126], [10.034, 6.24, 5.963], [0.653, 8.789, 10.386], [2.484, 1.089, 14.868], [4.219, 4.968, 6.459], [9.692, 6.568, 10.457], [3.655, 1.775, 9.386], [5.684, 3.444, 10.966], [0.587, 7.252, 12.661], [7.697, 0.242, 5.984], [2.636, 10.049, 14.44], [8.454, 5.959, 6.339], [7.196, 1.094, 11.294], [4.11, 3.746, 11.314], [6.963, 4.386, 11.372], [3.634, 6.554, 8.321], [2.22, 6.694, 6.157], [9.936, 0.711, 14.718], [1.938, 1.7, 7.072], [7.77, 4.581, 5.749], [6.352, 8.117, 6.243], [4.83, 7.526, 6.099], [9.651, 5.925, 15.622], [5.969, 0.179, 10.799], [8.242, 3.43, 11.619], [3.028, 2.708, 6.37], [8.919, 8.855, 9.095], [8.938, 5.576, 9.431], [8.655, 2.882, 7.266], [9.208, 1.897, 9.665], [4.607, 7.652, 13.386], [3.931, 5.257, 10.677], [3.432, 3.139, 17.131], [8.585, 1.927, 11.165], [7.491, 9.409, 8.627], [9.236, 10.458, 5.54], [0.541, 7.594, 8.057], [9.408, 1.96, 13.866], [6.641, 9.567, 5.511], [3.904, 3.24, 8.718], [10.012, 4.357, 9.089], [6.651, 9.517, 9.965], [6.643, 8.289, 7.826], [3.316, 6.57, 9.955], [8.762, 7.109, 16.327], [2.827, 9.503, 12.927], [7.672, 0.173, 7.618], [7.158, 6.982, 16.03], [0.144, 10.117, 7.825], [0.609, 8.67, 5.656], [5.844, 3.1, 6.955], [0.024, 8.908, 8.906], [0.727, 7.261, 6.457], [7.322, 1.73, 5.431], [0.543, 7.256, 11.054], [3.185, 2.455, 10.826], [1.754, 6.452, 10.327], [1.306, 0.767, 5.9], [0.179, 10.134, 6.195], [4.115, 8.724, 12.227], [0.671, 2.4, 7.873], [9.637, 1.497, 12.31], [3.73, 6.478, 6.724], [7.495, 7.1, 5.697], [4.934, 0.886, 9.775], [7.357, 3.101, 6.338], [10.292, 5.488, 19.957], [4.798, 1.9, 19.91], [7.479, 7.136, 23.14], [0.485, 3.724, 19.182], [9.911, 8.707, 19.933], [8.626, 1.886, 23.568], [0.735, 3.923, 17.17], [8.953, 3.637, 21.755], [5.112, 5.338, 15.21], [1.379, 7.12, 17.162], [3.376, 5.382, 23.566], [0.979, 3.633, 21.562], [0.94, 8.885, 23.521], [9.046, 0.068, 19.117], [5.882, 0.225, 19.35], [8.628, 8.884, 23.568], [1.721, 0.54, 19.496], [6.227, 3.638, 21.556], [7.043, 0.838, 15.793], [3.888, 1.415, 16.343], [6.059, 5.396, 17.018], [7.479, 3.636, 23.142], [3.382, 8.889, 23.565], [6.186, 8.887, 23.51], [4.818, 8.888, 22.035], [4.599, 5.383, 20.062], [10.07, 8.886, 22.046], [3.381, 1.886, 23.564], [6.597, 5.079, 12.78], [3.698, 3.636, 21.747], [7.724, 5.398, 20.152], [9.475, 8.343, 15.57], [10.342, 1.619, 19.877], [3.702, 7.136, 21.755], [8.555, 0.359, 17.159], [4.818, 1.888, 22.035], [7.482, 0.134, 23.142], [0.937, 1.887, 23.523], [10.07, 1.887, 22.047], [2.232, 3.634, 23.145], [2.619, 8.785, 17.141], [4.903, 9.001, 19.922], [8.951, 7.139, 21.75], [6.181, 5.387, 23.512], [2.232, 7.136, 23.146], [6.228, 7.134, 21.554], [0.98, 7.139, 21.561], [3.013, 0.187, 17.906], [3.701, 0.139, 21.748], [0.481, 10.281, 18.083], [4.12, 5.522, 17.682], [2.236, 0.135, 23.147], [7.78, 2.018, 14.233], [3.875, 3.733, 19.064], [2.237, 5.942, 14.862], [9.032, 3.568, 18.41], [7.403, 4.142, 16.118], [0.934, 5.39, 23.514], [3.9, 9.676, 15.437], [8.624, 5.389, 23.565], [4.815, 5.385, 22.037], [4.386, 7.158, 19.139], [6.186, 1.889, 23.509], [2.506, 8.248, 19.144], [2.122, 5.024, 19.021], [7.448, 3.546, 19.628], [5.655, 0.609, 17.355], [8.954, 0.136, 21.756], [0.98, 0.135, 21.566], [6.229, 0.135, 21.556], [7.958, 7.268, 19.659], [10.066, 5.389, 22.041], [9.03, 7.099, 17.941], [9.454, 4.003, 16.222], [9.985, 3.327, 14.452], [0.788, 7.081, 19.236], [7.458, 9.327, 19.341], [5.417, 2.047, 15.214], [3.873, 5.695, 13.756], [4.377, 7.934, 17.137], [6.37, 3.714, 14.306], [10.196, 10.079, 16.152], [1.488, 9.121, 15.242], [7.571, 1.435, 19.592], [0.616, 7.13, 14.637], [6.794, 9.717, 14.911], [3.911, 3.931, 12.903], [5.529, 8.215, 15.292], [2.264, 5.181, 16.842], [2.196, 2.412, 19.409], [5.956, 3.823, 18.381], [6.311, 6.867, 18.527]]}, "structure_after_r2SCAN": {"cell_angstrom": [10.5, 10.5, 29.0], "elements": "O O O O Si O Si O O O O O Si O O Si Si Si O Si Si O O O Si O Si O O Si O O O Si O O O O O Si Si O O Si O O O O O Si Si O O O O O O Si Si O Si O O O Si Si O O Si O O Si O O Hf Hf O O O O O O O O O Hf Hf O Hf O Hf Hf Hf Hf O O Hf O Hf O O O O O O O O Hf Hf O Hf Hf Hf O O O Hf O O O O O O Hf O Hf O O O O O O Hf Hf O O O Hf O O O O Hf Hf O Sc O Sc O O Sc O In Sc O O Sc O O In Sc O O O", "tags": "10110000110111101011100100001110110111110001000101110100000011100101001011211212112221121211122221221211121222221122222121121111121221211112221211111111111111111111", "positions_angstrom": [[3.912, 7.864, 10.729], [8.443, 6.073, 7.973], [7.491, 5.298, 10.088], [5.189, 9.918, 11.975], [9.724, 2.888, 8.454], [2.887, 0.908, 8.158], [4.263, 3.494, 7.126], [10.034, 6.24, 5.963], [0.672, 8.786, 10.372], [2.561, 0.96, 14.729], [4.219, 4.968, 6.459], [9.705, 6.573, 10.441], [3.667, 1.754, 9.358], [5.695, 3.432, 10.78], [0.667, 7.21, 12.602], [7.697, 0.242, 5.984], [2.72, 9.93, 14.279], [8.454, 5.959, 6.339], [7.175, 1.107, 11.289], [4.145, 3.654, 11.269], [6.95, 4.363, 11.274], [3.634, 6.554, 8.321], [2.22, 6.694, 6.157], [10.018, 0.481, 14.456], [1.938, 1.7, 7.072], [7.77, 4.581, 5.749], [6.352, 8.117, 6.243], [4.83, 7.526, 6.099], [9.761, 5.745, 15.354], [5.973, 0.173, 10.783], [8.227, 3.414, 11.573], [3.028, 2.708, 6.37], [8.92, 8.853, 9.093], [8.953, 5.584, 9.419], [8.655, 2.882, 7.266], [9.15, 1.879, 9.594], [4.716, 7.566, 13.237], [3.887, 5.24, 10.811], [3.582, 2.961, 16.898], [8.569, 1.914, 11.1], [7.491, 9.409, 8.627], [9.236, 10.458, 5.54], [0.541, 7.594, 8.057], [9.558, 1.807, 13.695], [6.641, 9.567, 5.511], [3.904, 3.24, 8.718], [10.012, 4.357, 9.089], [6.669, 9.514, 9.968], [6.643, 8.289, 7.826], [3.33, 6.527, 9.944], [8.883, 6.915, 16.088], [2.853, 9.376, 12.771], [7.672, 0.173, 7.618], [7.284, 6.823, 15.789], [0.144, 10.117, 7.825], [0.609, 8.67, 5.656], [5.844, 3.1, 6.955], [0.024, 8.908, 8.906], [0.727, 7.261, 6.457], [7.322, 1.73, 5.431], [0.573, 7.246, 11.013], [3.172, 2.402, 10.788], [1.766, 6.439, 10.266], [1.306, 0.767, 5.9], [0.179, 10.134, 6.195], [4.187, 8.655, 12.128], [0.671, 2.4, 7.873], [9.719, 1.45, 12.114], [3.73, 6.478, 6.724], [7.495, 7.1, 5.697], [4.944, 0.866, 9.744], [7.357, 3.101, 6.338], [10.42, 5.267, 19.698], [4.96, 1.681, 19.652], [7.641, 6.908, 22.881], [0.635, 3.516, 18.917], [10.069, 8.463, 19.674], [8.789, 1.659, 23.309], [0.88, 3.762, 16.927], [9.115, 3.41, 21.496], [5.192, 5.18, 15.036], [1.529, 6.918, 16.886], [3.539, 5.155, 23.306], [1.141, 3.406, 21.303], [1.102, 8.658, 23.262], [9.207, -0.16, 18.893], [6.045, -0.002, 19.095], [8.79, 8.657, 23.309], [1.89, 0.349, 19.266], [6.39, 3.411, 21.296], [7.22, 0.651, 15.58], [4.046, 1.225, 16.134], [6.194, 5.232, 16.786], [7.641, 3.409, 22.882], [3.545, 8.662, 23.305], [6.349, 8.66, 23.25], [4.981, 8.661, 21.776], [4.763, 5.166, 19.817], [10.233, 8.659, 21.787], [3.544, 1.659, 23.305], [6.525, 5.029, 12.674], [3.86, 3.409, 21.488], [7.86, 5.158, 19.91], [9.627, 8.178, 15.433], [10.505, 1.402, 19.627], [3.865, 6.909, 21.496], [8.729, 0.19, 16.948], [4.98, 1.661, 21.776], [7.644, -0.093, 22.882], [1.1, 1.66, 23.264], [10.232, 1.66, 21.788], [2.394, 3.407, 22.886], [2.761, 8.6, 16.939], [5.053, 8.794, 19.677], [9.113, 6.912, 21.491], [6.344, 5.16, 23.253], [2.394, 6.909, 22.887], [6.391, 6.907, 21.294], [1.143, 6.912, 21.302], [3.198, -0.002, 17.713], [3.864, -0.088, 21.489], [0.667, 10.058, 17.862], [4.263, 5.347, 17.472], [2.399, -0.092, 22.888], [7.938, 1.911, 14.078], [4.03, 3.534, 18.826], [2.42, 5.777, 14.626], [9.173, 3.338, 18.156], [7.54, 4.005, 15.879], [1.096, 5.163, 23.254], [4.025, 9.554, 15.224], [8.787, 5.162, 23.306], [4.978, 5.158, 21.778], [4.535, 6.949, 18.913], [6.348, 1.662, 23.249], [2.654, 8.009, 18.908], [2.262, 4.83, 18.774], [7.582, 3.312, 19.366], [5.824, 0.388, 17.104], [9.117, -0.091, 21.496], [1.143, -0.092, 21.307], [6.392, -0.092, 21.296], [8.12, 7.022, 19.413], [10.228, 5.162, 21.782], [9.148, 6.799, 17.695], [9.581, 3.832, 16.006], [10.213, 3.124, 14.288], [0.954, 6.827, 18.967], [7.617, 9.1, 19.072], [5.563, 1.837, 14.997], [4.054, 5.562, 13.507], [4.527, 7.768, 16.911], [6.432, 3.534, 14.119], [10.354, 9.922, 15.943], [1.624, 8.975, 15.096], [7.732, 1.206, 19.367], [0.785, 6.958, 14.548], [6.984, 9.545, 14.675], [4.093, 3.687, 12.876], [5.677, 8.094, 15.104], [2.466, 4.951, 16.559], [2.351, 2.221, 19.156], [6.102, 3.616, 18.115], [6.454, 6.677, 18.298]]}, "run_times": ["melt and quench of 2 cells with the learned potential PET-MAD, 64 runs (164 atoms): 2,433 to 5,319 s each on 4 vCPUs (AMD EPYC, Intel Xeon).", "r²SCAN relaxation, 126 runs (164 atoms): 102 to 1,076 s each on 16 vCPUs (AMD EPYC, Intel Xeon).", "HSE06 single point, 4 runs (164 atoms): 652 to 1,494 s each on 16 vCPUs (AMD EPYC, Intel Xeon)."]}